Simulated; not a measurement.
{"formula": "Sc6Ge2AsTe3", "space_group": "C2/m", "property": "Bader charges", "method": {"name": "r²SCAN, with Bader's analysis of the density", "program": "our DFT code", "known_error": "In our tests on over 100 crystals, our DFT code's and VASP's mean charges of an element differed by 0.01 e in the median, and by about 0.3 e at most, in perchlorates, where our DFT code's match a calculation with all the electrons."}, "notes": ["A Bader charge is not an oxidation state: in a salt it's usually smaller, and in an alloy it also counts how the atoms share the space.", "Our own script averages the atoms' charges, and gives any maximum of the density on a bond between two like atoms of a non-metal or metalloid to those atoms.", "Electrons between the atoms, as in an electride, count as an atom's unless the density has a maximum there.", "The values leave out spin–orbit coupling."], "structure": {"cell": {"a": 17.677, "b": 4.003, "c": 8.129, "beta": 104.43}, "sites": [["Sc", "4i", 0.1605, 0, 0.1038], ["Sc", "4i", 0.1741, 0, 0.5648], ["Sc", "4i", 0.4908, 0, 0.7662], ["Ge", "4i", 0.3335, 0, 0.6674], ["As", "2a", 0, 0, 0], ["Te", "2c", 0, 0, 0.5], ["Te", "4i", 0.3345, 0, 0.1662]], "relaxed_in": "r²SCAN", "starting_structure": "a calculated one from the Alexandria database"}, "values": {"mean_charges_e": {"Sc": 1.61, "Ge": -1.95, "As": -1.81, "Te": -1.32}, "mean_basin_volumes_Å3": {"Sc": 11.9, "Ge": 32.1, "As": 31.6, "Te": 37.2}}, "ground_state": {"method": "r²SCAN", "program": "our DFT code", "energy_above_hull_meV_per_atom": 12, "magnetic_order": "none"}, "run_times": {"this_property": ["Our DFT code, r²SCAN single point with Bader charges (12 atoms, 288 k-points): 20 s on 16 vCPUs (AMD EPYC)."]}}